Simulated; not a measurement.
{"fragment": "SiH2Br2", "formula": "SiH2Br2", "face": "tetragonal MoSi₂(110)", "about": "Part of a network of reactions for the thermal atomic layer deposition of MoSi2 on itself. The slab was cut from the crystal at rev-vdW-DF2's lattice (a = 3.215, c = 7.867 Å), and is 6.8 Å thick, with its lowest 50% of atoms held and Mo and Si outermost. In rev-vdW-DF2 its surface energy is 8% above that of the lowest face that was tried, (112), at chemical potentials midway between those of the film's equilibria with its two neighbouring solids. In rev-vdW-DF2's tests of this slab with Cl, CO and an adatom, a finer k-mesh than the energies' moved an energy of adsorption by up to 0.005 eV (0.2%), a wider cell (where the site was the same) by 0.007 eV (0.3%), and more held layers by 0.04 eV (2.1%), where the percentages are of those energies' mean size. The film is taken to be this form of the crystal, though it may grow in another, or be amorphous.", "method": "Plane-wave PAW DFT. rev-vdW-DF2 made the structures and vibrations, from starts that learned potentials proposed, and r²SCAN+rVV10, optB88-vdW and RPBE are single points on those structures. optB88-vdW is close kin to rev-vdW-DF2, so their agreement shows little, and RPBE has no dispersion, so it binds large fragments too weakly. A star marks what is adsorbed. Each fragment is alone in its cell on a clean face, where a film that grows is crowded and rough. Energies are electronic, with no zero-point energy unless they say so. The slab is Mo28Si56, with its lowest 42 atoms held, in a cell of 1.25 nm² by 22.5 Å, with a dipole correction. Its k-mesh is 2×2 shifted for structures and 3×3 for energies, which are extrapolated from a Gaussian smearing of 0.2 eV. Each energy had a search for lower electronic states. rev-vdW-DF2's also tested for a magnet, and the other methods have spin only where it found one. Free molecules and solids were relaxed in rev-vdW-DF2 too, in cells and meshes of their own, and each method has one cutoff for them and the slab. Atoms count as bonded within 1.22 times the sum of their covalent radii plus 0.1 Å, and hollows of different stacking aren't told apart. Wavenumbers are with the slab held still, so by the reduced mass the stretch of a bond to one of its atoms is too low, by up to about half where that atom is much the lighter.", "search": "The learned potential PET-MAD relaxed 112 starts, which were made by bringing the free molecule down onto the face, and as that could put its centre on the slab, 48 more that were docked. It then tried 64 changes to the lowest. Another learned potential relaxed 144 more starts. DFT relaxed 6 of the proposed structures. Its state came from none of those searches' starts, but from a second search or a saddle's descent.", "known_errors": ["Against 9 binding energies of H, O and small molecules on Ru, Rh and Ir, derived from measurements, the mean absolute error was 0.33 eV (29% of the mean size) in rev-vdW-DF2, 0.49 (43%) in r²SCAN+rVV10, 0.33 (29%) in optB88-vdW and 0.29 (25%) in RPBE. In rev-vdW-DF2, all of them were too strong. RPBE's error is mostly that of NH₃ and two alkanes, which it binds too weakly or not at all. In rev-vdW-DF2, 7 differences between them of over 0.2 eV (0.61 on average) were 25% off, and 100% had the right sign. So rev-vdW-DF2 missed our pass mark (0.2 eV and 25%, with differences under 50% off and 85% right in sign). Trends between faces are barely tested. No measured case had a halogen, a precursor or a large ligand, or was on Mo or a compound.", "A random 75 early fragments were searched again, about three times as hard and from another seed. In rev-vdW-DF2 that found a state over 0.1 eV lower (3% of a mean formation energy) in 6 of them, by at most 0.8 eV. The larger ones among them had had about 50 to 65 starts on PET-MAD, where later ones have 112."], "first_starts_that_became_something_else_on_PET-MAD": {"SiHBr2* + H*": 33}, "adsorption_energy_eV": {"reaction": "SiH2Br2(g) → SiH2Br2*", "rev-vdW-DF2": -2.16, "r²SCAN+rVV10": -2.05, "optB88-vdW": -2.05, "RPBE": -0.86, "range": "1.30 eV, 73% of their mean size (0.11 eV without RPBE)", "signs": "agree"}, "formation_energy_eV": {"reaction": "2 HBr(g) + SiH4(g) → SiH2Br2* + 2 H2(g)", "rev-vdW-DF2": -3.68, "r²SCAN+rVV10": -3.65, "optB88-vdW": -3.61, "RPBE": -2.25, "range": "1.43 eV, 43% of their mean size (0.07 eV without RPBE)", "signs": "agree"}, "desorption": {"about": "Whole, by detailed balance with an ideal gas, assuming that every collision sticks with no barrier, on 15 sites a nm². It may react sooner. The adsorbate's atoms vibrate harmonically on a rigid slab, with imaginary modes and those under 50 cm⁻¹ raised to that, which understates the entropy of what is loosely bound.", "°C": [200, 300, 400], "rev-vdW-DF2_zero_point_change_on_adsorbing_eV": -0.06, "free_energy_of_adsorption_at_10_Pa_eV": {"rev-vdW-DF2": [-0.92, -0.67, -0.42], "r²SCAN+rVV10": [-0.82, -0.57, -0.32], "optB88-vdW": [-0.81, -0.56, -0.31], "RPBE": [0.37, 0.62, 0.87]}, "log10_rate_constant_per_s": {"rev-vdW-DF2": [-6.1, -2.2, 0.5], "r²SCAN+rVV10": [-5.0, -1.3, 1.3], "optB88-vdW": [-4.9, -1.2, 1.4], "RPBE": [7.7, 9.2, 10.2], "range": [13.8, 11.4, 9.7], "range_without_RPBE": [1.2, 1.0, 0.9]}}, "in_rev-vdW-DF2": {"bonded": "Br to 1 Mo (×2); Si to 1 Mo and 1 Si; H to 1 Mo", "bonds_to_the_slab_Å": {"Br1–Mo(s)": [2.76], "Si2–Mo(s)": [2.46], "Si2–Si(s)": [2.72], "H3–Mo(s)": [1.78], "Br5–Mo(s)": [2.75]}, "own_bonds_Å": {"Br1–Si2": 2.57, "Si2–H3": 1.9, "Si2–H4": 1.5, "Si2–Br5": 2.56}, "bader_charge_e": -0.69, "bader_charges_e": {"Br1": -0.51, "Si2": 1.29, "H3": -0.35, "H4": -0.61, "Br5": -0.51}, "work_function_eV": {"clean": 4.45, "with_it": 4.65}, "d_band_centre_of_the_bonded_atoms_when_clean_eV": -0.11, "largest_move_of_a_slab_atom_Å": 0.18, "wavenumbers_cm-1": "47 65 68 98 119 127 166 200 310 316 609 620 760 1654 2120", "poses_and_their_eV_above_it_on_the_structures_mesh": [["Br to 1 Mo (×2); Si to 1 Mo and 1 Si; H to 1 Mo", 0.0], ["Si to 1 Mo; H to 1 Mo; Br to 1 Mo", 0.1], ["Br to 1 Mo; Si to 1 Mo; H to 1 Mo", 0.15], ["Si to 1 Mo; H to 1 Mo; Br to 1 Mo", 0.19]], "structure_Å": "Br1 0.00 0.00 2.54; Si2 2.07 1.47 2.18; H3 3.87 1.05 1.72; H4 2.47 1.39 3.62; Br5 0.68 3.59 2.54; Mo(s) -0.88 -0.26 -0.07; Si(s) 0.73 1.71 -0.18; Mo(s) 3.28 1.22 0.05; Mo(s) -0.04 4.14 -0.06"}, "doubts": ["Some of these results are doubtful; see the notes after them."], "notes_on_the_results": {"doubts": ["In DFT 2 of its 6 starts didn't stay whole, and the lowest of those became SiHBr2* + H*, so this minimum may be a high and short-lived one, whose energy is no guide to how strongly the face binds it."]}, "run_times": ["a search for a fragment's poses with the learned potential PET-MAD (89 atoms): 1,074 s on 16 vCPUs (Intel Xeon).", "relaxations with a learned potential, and not DFT (89 atoms): 18 s on one shared H100.", "rev-vdW-DF2 relaxation of a slab, 7 runs (84 to 89 atoms): 23 to 107 s each on 16 vCPUs (AMD EPYC, Intel Xeon).", "rev-vdW-DF2 single point on a slab, with a search for lower electronic states, 3 runs (84 to 89 atoms): 35 to 324 s each on 16 vCPUs (AMD EPYC, Intel Xeon).", "r²SCAN+rVV10 single point on a slab, with a search for lower electronic states, 2 runs (84 to 89 atoms): 243 to 251 s each on 16 vCPUs (Intel Xeon).", "optB88-vdW single point on a slab, with a search for lower electronic states, 2 runs (84 to 89 atoms): 53 to 63 s each on 16 vCPUs (Intel Xeon).", "RPBE single point on a slab, with a search for lower electronic states, 2 runs (84 to 89 atoms): 27 to 101 s each on 16 vCPUs (AMD EPYC, Intel Xeon).", "rev-vdW-DF2 force constants of an adsorbate by finite differences in the DFT code (89 atoms): 349 s on 16 vCPUs (AMD EPYC)."]}